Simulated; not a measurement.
{"material": "amorphous SiO₂/largely crystalline HfO₂ with an oxide layer of Sn, at 3.6×10¹⁴ cations/cm²", "family": "thinner and thicker dipole layers between amorphous silica and largely crystalline hafnia", "design": {"dopant": "Sn", "codopant": null, "share": 50, "cations": 4}, "added_cations_1e14_per_cm2": {"Sn": 3.63}, "method": "Learned potentials made this structure. NEP89 quenched the two films, and PET-MAD relaxed them, and then, with every mass set to 25 u, melted the middle of the stack at 5000 K, held it at 3200 K for 4.5 ps, cooled it to 1400 K in 9 ps and then to 100 K, and relaxed it. r²SCAN at 500 eV (PAW, Γ point, dipole correction) then relaxed it for up to 12 steps, towards 0.12 eV/Å. Atoms tagged 0 stayed where the potentials put them, and those tagged 2 moved as one body. The undoped stacks' and crystalline oxides' values were calculated beforehand in the DFT code, with the same PAW files. A threshold shift is the vacuum step of a blank, which is the same stack with a layer of HfO₂, less this stack's. The blank's layer has as many cations as this one. What HSE06 adds to the blank is taken from a blank with eight. No cell was tested for whether bonds still join the silica to the hafnia.", "check_against_measurements": "At this dose the method failed its check. With La, Al and Y, mean shifts from the blank were 0.165 V off, where predicting no shift gives 0.166, though the three came out in the measured order. From the stack with no layer, which wasn't the check's zero, they were 0.05 V off. The measured values were interpolated or scaled from other doses, and the other elements and quantities are unchecked at this one. No measured shift was compared for Sn.", "limits": "There is no silicon channel, gate metal or fixed charge, and the layer was put at the interface by hand. The potentials have no explicit long-range electrostatics. PET-MAD's energies favour large dipoles more than r²SCAN's do, so it probably exaggerates differences between layers. The slab's free faces can set its gap. The melt's height is fixed by an assumed volume for each oxide, which the added thickness mostly repeats.", "note": "This is one small glass. Its step scatters from glass to glass by 0.6 to 1.2 V, depending on the layer, so only the mean of many is a prediction. A state's shares are as the DFT code divides it among the atoms, and another division would give other shares.", "zero_of_the_shifts": "The blank only adds HfO₂ to HfO₂, which should shift nothing, yet its vacuum step lies 0.21 ± 0.05 V from that of the stack with no layer, for an unknown cause. So the zero of these shifts is unsure by about that much, and those from the blank were mostly more negative than the measured ones. This layer's mean shift is negative from the blank and positive from the stack with no layer, so the calculation doesn't show which way it moves a threshold.", "threshold_shift_of_all_cells_V": {"mean": -0.082, "standard_error": 0.066, "cells": 118, "mean_from_the_stack_with_no_layer": 0.111}, "r2SCAN": {"vacuum_step_hafnia_less_silica_eV": -2.021, "slab_gap_eV": 3.134, "highest_filled_state_shares": {"O": 0.96, "Si": 0.03, "Hf": 0.0, "Sn": 0.0}, "lowest_empty_state_shares": {"O": 0.56, "Si": 0.01, "Hf": 0.09, "Sn": 0.34}, "threshold_shift_V": 0.63, "largest_force_left_eV_per_angstrom": 0.079, "dopants": {"Sn": {"effective_coordination_number": 4.37, "oxygen_bond_angstrom": 1.984, "share_of_its_oxygens_on_Si": 0.38, "share_of_its_oxygens_on_Hf": 0.62}}, "Si_O_Si_bridges": 43, "oxygens_on_one_Si": 10, "O_O_bonds": 0}, "structure_from_the_learned_potentials": {"cell_angstrom": [10.5, 10.5, 29.0], "elements": "O O O O O O O O O O Si O O Si O Si O Si Si Si O O Si O Si Si O O O O O O O O O Si Si Si Si O O O O Si Si Si Si O O O O O O Si O Si Si Si O Si Si O O O Si O O O O O O O O O Hf O O Hf O O O O Hf Hf O Hf Hf O O O O O O O Hf Hf Hf O O O Hf O O O O Hf O O O O O Hf Hf O O O O Hf O O O Hf Hf O O Hf Hf O O O Hf O Hf O O Hf Hf O Hf O Hf O O O O O O O Sn Sn Sn Sn O O O O", "tags": "111111010110011001101100110001111110100000001100101011010100010101000000212212122222111121121111122112211112221212222211212122112222211111212211111111111111", "positions_angstrom": [[1.79, 5.616, 12.039], [3.875, 5.519, 13.679], [9.081, 9.975, 11.029], [0.991, 0.571, 10.708], [9.839, 5.006, 11.674], [0.666, 4.611, 14.128], [4.453, 9.65, 7.235], [9.816, 10.028, 13.506], [8.537, 1.467, 6.786], [8.379, 7.025, 11.097], [3.39, 5.459, 12.128], [7.376, 3.233, 5.473], [0.946, 4.693, 7.475], [3.966, 2.698, 12.386], [5.85, 0.162, 11.103], [6.876, 3.673, 9.397], [5.668, 2.308, 6.998], [6.131, 0.953, 12.496], [1.62, 2.076, 10.826], [7.638, 4.477, 6.514], [7.567, 4.643, 10.46], [6.997, 2.106, 9.819], [7.037, 1.801, 6.259], [3.736, 7.984, 9.294], [10.067, 9.358, 14.95], [10.272, 10.268, 10.006], [4.227, 7.091, 6.887], [0.634, 2.072, 7.067], [2.06, 8.692, 7.368], [7.542, 8.882, 12.819], [5.567, 2.434, 12.289], [4.155, 6.485, 11.203], [7.711, 0.951, 12.83], [0.915, 3.015, 11.961], [3.516, 6.628, 15.961], [10.15, 5.696, 7.499], [7.112, 7.58, 11.952], [1.544, 3.213, 7.804], [5.978, 0.838, 9.646], [6.539, 0.26, 5.882], [0.088, 8.867, 9.201], [5.784, 6.479, 8.864], [7.687, 3.846, 8.012], [4.573, 2.698, 8.124], [4.857, 9.966, 14.98], [4.947, 7.236, 10.046], [0.469, 8.68, 7.619], [9.09, 5.178, 6.374], [6.042, 8.087, 10.844], [5.279, 3.87, 9.039], [5.272, 0.368, 13.738], [10.352, 9.984, 6.843], [3.059, 1.671, 11.505], [8.568, 10.099, 12.536], [9.738, 0.863, 8.974], [0.653, 4.537, 12.498], [5.798, 6.813, 7.257], [8.887, 5.607, 10.513], [4.536, 1.378, 9.08], [9.944, 0.983, 7.373], [3.575, 8.362, 7.705], [4.418, 8.486, 14.389], [6.461, 5.6, 6.428], [10.133, 0.093, 15.974], [6.073, 9.755, 7.098], [3.613, 2.819, 13.949], [9.519, 5.755, 8.992], [6.605, 8.215, 6.946], [3.15, 3.108, 7.464], [6.627, 10.364, 8.514], [1.504, 2.949, 9.392], [10.481, 7.232, 7.102], [4.65, 1.271, 21.709], [0.927, 8.509, 14.731], [1.147, 7.992, 23.099], [1.145, 9.246, 21.516], [7.862, 1.898, 17.289], [6.396, 5.407, 21.998], [0.18, 2.685, 18.182], [1.15, 6.52, 21.711], [6.396, 4.033, 23.469], [8.143, 9.248, 21.516], [9.897, 5.409, 21.999], [4.649, 2.74, 23.1], [3.413, 10.281, 15.708], [1.16, 4.016, 19.298], [9.784, 0.959, 17.68], [9.973, 5.121, 19.857], [8.146, 6.523, 21.709], [6.33, 5.144, 19.837], [2.895, 2.638, 19.125], [1.15, 3.994, 21.519], [7.686, 7.454, 18.439], [6.418, 10.025, 19.754], [3.243, 6.424, 18.047], [1.286, 9.019, 19.323], [2.93, 1.152, 17.769], [2.899, 1.593, 23.526], [2.896, 4.034, 23.477], [2.814, 7.762, 19.754], [8.137, 5.609, 19.122], [9.892, 1.594, 23.526], [2.899, 6.844, 23.527], [4.342, 4.594, 17.541], [6.113, 9.835, 16.031], [2.584, 8.392, 15.67], [6.197, 3.897, 15.205], [6.396, 9.284, 23.474], [8.147, 1.276, 21.7], [4.647, 6.522, 21.707], [2.858, 10.373, 19.901], [9.894, 0.158, 22.0], [4.686, 3.79, 19.384], [6.396, 6.842, 23.526], [9.897, 6.844, 23.525], [4.653, 9.247, 21.514], [4.644, 3.995, 21.518], [2.896, 0.158, 21.999], [8.064, 9.95, 17.72], [9.634, 2.892, 15.601], [1.146, 1.271, 21.716], [4.461, 8.985, 19.504], [4.648, 7.992, 23.098], [9.765, 0.118, 19.671], [2.897, 9.285, 23.468], [8.147, 2.742, 23.095], [6.268, 0.788, 17.98], [5.863, 2.253, 19.223], [8.147, 4.0, 21.513], [6.402, 1.591, 23.523], [8.146, 7.992, 23.1], [9.895, 4.036, 23.47], [6.399, 0.155, 21.998], [2.922, 5.139, 19.779], [1.242, 0.114, 17.924], [4.297, 3.414, 15.73], [8.434, 9.05, 19.514], [6.506, 6.678, 15.957], [1.147, 2.744, 23.103], [1.949, 8.058, 17.499], [2.898, 5.406, 22.003], [9.892, 9.285, 23.471], [10.082, 7.98, 19.486], [2.372, 2.656, 16.321], [6.496, 6.523, 12.989], [8.939, 8.301, 15.423], [1.382, 5.048, 17.499], [4.454, 10.337, 18.049], [5.232, 6.632, 14.512], [7.848, 3.499, 16.116], [7.376, 8.299, 16.564], [0.806, 3.845, 15.968], [3.758, 4.034, 11.525], [4.869, 1.873, 16.743], [8.329, 4.862, 17.406], [4.881, 7.508, 18.27]]}, "structure_after_r2SCAN": {"cell_angstrom": [10.5, 10.5, 29.0], "elements": "O O O O O O O O O O Si O O Si O Si O Si Si Si O O Si O Si Si O O O O O O O O O Si Si Si Si O O O O Si Si Si Si O O O O O O Si O Si Si Si O Si Si O O O Si O O O O O O O O O Hf O O Hf O O O O Hf Hf O Hf Hf O O O O O O O Hf Hf Hf O O O Hf O O O O Hf O O O O O Hf Hf O O O O Hf O O O Hf Hf O O Hf Hf O O O Hf O Hf O O Hf Hf O Hf O Hf O O O O O O O Sn Sn Sn Sn O O O O", "tags": "111111010110011001101100110001111110100000001100101011010100010101000000212212122222111121121111122112211112221212222211212122112222211111212211111111111111", "positions_angstrom": [[1.8, 5.595, 12.042], [3.955, 5.322, 13.595], [8.992, 9.959, 10.968], [0.926, 0.555, 10.738], [9.844, 4.996, 11.668], [0.694, 4.578, 14.115], [4.453, 9.65, 7.235], [9.812, 9.943, 13.405], [8.537, 1.467, 6.786], [8.399, 7.031, 11.068], [3.392, 5.37, 12.068], [7.376, 3.233, 5.473], [0.946, 4.693, 7.475], [3.924, 2.624, 12.294], [5.84, 0.126, 11.083], [6.876, 3.673, 9.397], [5.668, 2.308, 6.998], [6.109, 0.917, 12.47], [1.591, 2.045, 10.801], [7.638, 4.477, 6.514], [7.568, 4.642, 10.462], [6.994, 2.106, 9.828], [7.037, 1.801, 6.259], [3.736, 7.984, 9.294], [10.07, 9.22, 14.819], [10.232, 10.253, 10.002], [4.227, 7.091, 6.887], [0.634, 2.072, 7.067], [2.06, 8.692, 7.368], [7.507, 8.845, 12.807], [5.534, 2.392, 12.248], [4.154, 6.429, 11.181], [7.686, 0.916, 12.824], [0.928, 2.995, 11.95], [3.531, 6.483, 15.828], [10.15, 5.696, 7.499], [7.117, 7.546, 11.915], [1.544, 3.213, 7.804], [5.978, 0.838, 9.646], [6.539, 0.26, 5.882], [0.088, 8.867, 9.201], [5.784, 6.479, 8.864], [7.687, 3.846, 8.012], [4.573, 2.698, 8.124], [4.851, 9.831, 14.886], [4.934, 7.215, 10.041], [0.469, 8.68, 7.619], [9.09, 5.178, 6.374], [6.02, 8.067, 10.847], [5.279, 3.87, 9.039], [5.251, 0.308, 13.7], [10.352, 9.984, 6.843], [3.038, 1.588, 11.42], [8.526, 10.059, 12.489], [9.738, 0.863, 8.974], [0.658, 4.513, 12.481], [5.798, 6.813, 7.257], [8.893, 5.6, 10.506], [4.536, 1.378, 9.08], [9.944, 0.983, 7.373], [3.575, 8.362, 7.705], [4.453, 8.354, 14.272], [6.461, 5.6, 6.428], [10.139, -0.055, 15.858], [6.073, 9.755, 7.098], [3.54, 2.703, 13.848], [9.519, 5.755, 8.992], [6.605, 8.215, 6.946], [3.15, 3.108, 7.464], [6.627, 10.364, 8.514], [1.504, 2.949, 9.392], [10.481, 7.232, 7.102], [4.643, 1.048, 21.571], [0.922, 8.367, 14.584], [1.141, 7.77, 22.961], [1.138, 9.024, 21.377], [7.858, 1.753, 17.134], [6.39, 5.185, 21.86], [0.179, 2.548, 17.987], [1.143, 6.298, 21.573], [6.389, 3.81, 23.33], [8.137, 9.026, 21.378], [9.89, 5.187, 21.86], [4.643, 2.518, 22.962], [3.398, 10.117, 15.609], [1.175, 3.837, 19.167], [9.782, 0.786, 17.56], [9.969, 4.912, 19.723], [8.14, 6.301, 21.57], [6.341, 4.952, 19.699], [2.889, 2.47, 18.988], [1.144, 3.772, 21.381], [7.701, 7.29, 18.292], [6.415, 9.845, 19.618], [3.239, 6.265, 17.908], [1.278, 8.83, 19.175], [2.911, 0.994, 17.616], [2.892, 1.37, 23.388], [2.89, 3.811, 23.339], [2.801, 7.577, 19.597], [8.148, 5.446, 18.995], [9.886, 1.372, 23.388], [2.892, 6.622, 23.388], [4.339, 4.439, 17.416], [6.11, 9.684, 15.932], [2.578, 8.232, 15.516], [6.187, 3.772, 15.08], [6.39, 9.062, 23.336], [8.141, 1.053, 21.562], [4.641, 6.3, 21.569], [2.84, 10.172, 19.775], [9.888, -0.064, 21.861], [4.688, 3.624, 19.246], [6.389, 6.619, 23.387], [9.89, 6.621, 23.386], [4.647, 9.025, 21.376], [4.638, 3.773, 21.379], [2.89, -0.064, 21.86], [8.075, 9.806, 17.591], [9.614, 2.775, 15.399], [1.14, 1.048, 21.577], [4.457, 8.822, 19.358], [4.642, 7.77, 22.96], [9.762, -0.066, 19.551], [2.891, 9.063, 23.329], [8.141, 2.52, 22.957], [6.259, 0.643, 17.84], [5.857, 2.084, 19.097], [8.141, 3.778, 21.375], [6.395, 1.369, 23.385], [8.14, 7.77, 22.962], [9.889, 3.813, 23.332], [6.393, -0.067, 21.86], [2.923, 4.964, 19.655], [1.228, -0.038, 17.812], [4.282, 3.28, 15.6], [8.43, 8.881, 19.378], [6.549, 6.528, 15.848], [1.141, 2.521, 22.965], [1.945, 7.917, 17.342], [2.892, 5.183, 21.865], [9.886, 9.063, 23.333], [10.071, 7.795, 19.349], [2.355, 2.497, 16.205], [6.539, 6.442, 12.922], [8.955, 8.15, 15.298], [1.395, 4.904, 17.392], [4.449, 10.2, 17.934], [5.259, 6.49, 14.421], [7.844, 3.352, 15.966], [7.392, 8.159, 16.434], [0.78, 3.686, 15.889], [3.692, 3.951, 11.421], [4.874, 1.723, 16.587], [8.34, 4.673, 17.294], [4.885, 7.346, 18.137]]}, "run_times": ["melt and quench of 2 cells with the learned potential PET-MAD, 64 runs (156 atoms): 2,024 to 5,084 s each on 4 vCPUs (AMD EPYC, Intel Xeon).", "r²SCAN relaxation, 128 runs (156 atoms): 91 to 918 s each on 16 vCPUs (AMD EPYC, Intel Xeon).", "HSE06 single point, 4 runs (156 atoms): 401 to 711 s each on 16 vCPUs (AMD EPYC, Intel Xeon)."]}